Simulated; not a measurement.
{"formula": "Y2MgSnN", "space_group": "P4/mmm", "property": "electric field gradients and quadrupole couplings", "method": {"name": "r²SCAN", "program": "dft", "known_error": "In our tests on 74 crystals, 83 quadrupole couplings of various elements lay typically 10% from the measured ones, and within 25% four times in five, though small ones can be far off."}, "notes": ["The gradients are for atoms at rest. Vzz is the tensor's principal value of largest size. A coupling is the size of eQVzz/h, for the isotope's tabulated quadrupole moment Q (Stone, IAEA, INDC(NDS)-0833, 2021).", "Spin–orbit coupling is left out, which can move the gradients at and beside Sn. In our tests it moved some heavy elements' by next to nothing, and Bi's in Bi₂Se₃ by over half."], "caution": "Some of these results are doubtful; see the notes after them.", "structure": {"cell": {"a": 4.815, "c": 4.387}, "sites": [["Y", "2e", 0, 0.5, 0.5], ["Mg", "1a", 0, 0, 0], ["Sn", "1c", 0.5, 0.5, 0], ["N", "1b", 0, 0, 0.5]], "relaxed_in": "r²SCAN", "starting_structure": "a calculated one from the Alexandria database"}, "values": {"sites": {"Y": {"Vzz_1e21_V_per_m2": -15.7, "asymmetry": 0.2}, "Mg": {"Vzz_1e21_V_per_m2": -2.95, "asymmetry": 0.0, "isotope": "25Mg", "quadrupole_coupling_size_MHz": 14.2, "highest_NQR_line_MHz": 4.26}, "Sn": {"Vzz_1e21_V_per_m2": -10.1, "asymmetry": 0.0}, "N": {"Vzz_1e21_V_per_m2": 3.52, "asymmetry": 0.0, "Vzz_axis": "along c (towards a neighbouring Mg)", "isotope": "14N", "quadrupole_coupling_size_MHz": 1.74, "highest_NQR_line_MHz": 1.31}}}, "ground_state": {"method": "r²SCAN", "program": "dft", "energy_above_hull_meV_per_atom": 126, "magnetic_order": "none"}, "notes_on_the_results": {"notes": ["By Löwdin's projections, N's p orbital along the axis of Vzz holds 1.45 electrons, and the two across it 1.51 each on average. These counts move charge from anions to cations, so they compare only between sites with like neighbours, and to about 0.03 electron. In our tests an imbalance of under 0.2 electron followed the gradient poorly.", "At Y, Mg and Sn, a coarser mesh of k-points may change the gradient by up to a quarter, or by 0.04 × 10²¹ V/m² where it is small."]}, "run_times": {"this_property": ["r²SCAN single point with electric field gradients, 2 runs (5 atoms): 10 s (1,800 k-points) and 21 s (3,744 k-points) on 4 vCPUs (AMD EPYC).", "r²SCAN single point (5 atoms, 800 k-points): 11 s on 4 vCPUs (AMD EPYC).", "Together these used 2.8 vCPU-minutes."]}}